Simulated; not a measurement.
{"material": "Pd on 6H-SiC(000-1)", "family": "contacts to silicon carbide", "design": {"semiconductor": "6H-SiC", "face": "(000-1)", "contact": "Pd"}, "name": "Pd on 6H-SiC(000-1)", "semiconductor": "6H-SiC", "semiconductor_face": "(000-1)", "contact": "Pd", "contact_structure": "fcc", "contact_space_group": "Fm-3m", "spin": "none, so any magnetic order is left out", "terminating_element": null, "segregated_element": null, "method": "Periodic cells of alternating semiconductor and contact, each with two interfaces and its own orientation of the contact, which takes the strain. The learned potential PET-MAD chose each cell's endings and arrangement. Our DFT code then relaxed all but the semiconductor's middle in r²SCAN (PAW, 480 eV). A barrier joins r²SCAN's Fermi level to the bulk's HSE06 band edges through the electrostatic potential in that middle, with spin–orbit coupling in the valence edge. It is the named face's, and the interface energy is the mean of that face's and the opposite one's. The interface energy is against the bulk semiconductor and the strained contact, whose strain energy is the learned potential's, at the chemical potentials given, which are in the middle of any range that is left free, and against the pure element for any added atoms. That with no reservoir has each cell at the potentials that favour it least, of those that the two crystals allow. A relaxation has settled once its forces are under 0.12 eV/Å and the next step promises under 0.03 eV, or once they are under 0.35 eV/Å and two steps have gained under 0.03 eV.", "check_against_measurements": {"summary": "This method failed its comparison with measurements on such contacts. Against 8 published barriers of cleanly laid or reacted contacts on bare 6H-SiC, it was 0.39 eV off (root mean square), and 0.18 eV too high on average. Seven more, on oxygen-covered 3C-SiC, were 0.71 eV too low. Over all 15, the difference between two contacts was 0.51 eV off, which is worse than the 0.41 eV of predicting none, and had the right sign in only 12 of 23 pairs that differ by 0.2 eV or more. Most compounds, and interface energies, are unchecked. The calculated gaps are 0.11 to 0.14 eV under the measured ones in Hara's thesis (Kyoto University). So these values are this method's, and aren't known to be a real contact's.", "properties": {}}, "notes": ["on this polar face the barrier is rough, as the potential's slope in the semiconductor's middle is followed in a straight line to the face", "every interface is clean and at 0 K; the search lets the outer 3 to 4 Å of each crystal mix, which for a reactive metal can take up most or all of the contact, as that may be only 11 Å thick", "the search is short and can miss the lowest arrangement, and the barriers have no image lowering or band bending", "the k-mesh is shifted to leave out the zone's centre, so states at a band's very edge aren't sampled; a negative barrier means that the Fermi level lies in the band, and its size is rough", "VASP supplied the band edges' small steps from the k-mesh to the true extrema, and the spin–orbit shift", "the search could add or remove outer atoms, so the element that meets the contact needn't be the one that usually ends this face"], "caution": "Some of these results are doubtful; see the notes after them.", "electron_barrier_eV": 1.0, "hole_barrier_eV": 1.91, "hse06_band_gap_eV": 2.91, "interface_energy_J_per_m2": -0.3, "interface_energy_with_no_reservoir_J_per_m2": 0.21, "values_are": "means over the cells", "cells_without_a_result": 0, "barrier_standard_error_eV": 0.21, "barrier_standard_error_is": "from these cells' scatter", "chemical_potentials_against_the_elements_eV": {"Si": -0.36, "C": -0.36, "Pd": 0.0}, "cells": [{"contact_face": "(111)", "contact_strains_percent": [-3.6, -3.6], "area_angstrom2": 24.6, "formula": "C24Pd22Si29", "electron_barrier_eV": 1.16, "hole_barrier_eV": 1.75, "interface_energy_J_per_m2": -0.69, "rough_electron_barrier_at_the_opposite_face_eV": 0.78, "k_mesh": [6, 6, 1], "largest_force_eV_per_angstrom": 0.106, "relaxation_settled": true, "thickest_mixed_layer_angstrom": 2.8, "contact_atoms": 22, "contact_atoms_over_3.6_angstrom_from_the_semiconductors": 4, "structure_from_the_learned_potential": {"lattice_angstrom": [[4.615, 2.664, 0.0], [-4.615, 2.664, 0.0], [1.807, -0.191, 36.556]], "species": ["Si", "Pd", "Pd", "Pd", "Pd", "Pd", "Pd", "Si", "Si", "Si", "C", "C", "C", "Si", "Si", "Si", "C", "C", "C", "Si", "Si", "Si", "C", "C", "C", "Si", "Si", "Si", "C", "C", "C", "Si", "Si", "Si", "C", "C", "C", "Si", "Si", "Si", "C", "C", "C", "Si", "Si", "Si", "C", "C", "C", "Si", "Si", "Si", "C", "C", "C", "Si", "Si", "Si", "Pd", "Pd", "Pd", "Pd", "Si", "Pd", "Pd", "Pd", "Pd", "Pd", "Pd", "Pd", "Pd", "Pd", "Pd", "Pd", "Pd"], "cartesian_positions_angstrom": [[-1.544, 0.894, -14.958], [0.422, 2.038, -14.378], [1.102, 4.691, -14.389], [-1.541, 3.952, -14.393], [-1.538, 0.897, -12.429], [-3.076, 3.56, -12.123], [-0.002, 3.564, -12.116], [-0.01, 1.772, -10.415], [3.075, 1.789, -10.412], [1.547, 4.438, -10.414], [3.076, 3.555, -9.777], [-0.001, 3.554, -9.749], [1.537, 0.89, -9.748], [3.077, 3.555, -7.863], [-3.077, 3.554, -7.86], [0.001, 3.553, -7.861], [1.54, 2.666, -7.254], [-1.538, 2.666, -7.254], [4.614, 2.665, -7.254], [-1.537, 2.665, -5.349], [-0.0, 0.001, -5.349], [1.541, 2.665, -5.349], [1.538, 0.888, -4.724], [-1.538, 0.889, -4.724], [0.002, 3.553, -4.724], [1.538, 0.888, -2.831], [-1.538, 0.888, -2.831], [0.0, 3.553, -2.831], [0.0, 1.776, -2.204], [1.538, 4.441, -2.204], [-1.538, 4.441, -2.204], [0.0, 1.776, -0.317], [1.538, 4.441, -0.317], [-1.538, 4.441, -0.317], [-1.538, 2.664, 0.307], [0.0, 0.0, 0.307], [1.538, 2.664, 0.307], [-1.538, 2.664, 2.2], [0.0, 0.0, 2.2], [1.538, 2.664, 2.2], [0.0, 1.776, 2.831], [1.538, 4.441, 2.831], [-1.538, 4.441, 2.831], [-0.0, 1.775, 4.717], [1.538, 4.439, 4.713], [-1.538, 4.438, 4.713], [1.541, 0.885, 5.349], [-1.541, 0.884, 5.348], [0.0, 3.554, 5.351], [-1.542, 0.883, 7.232], [-0.0, 3.555, 7.238], [-3.072, 3.549, 7.233], [-1.537, 2.657, 7.862], [1.536, 2.661, 7.864], [0.002, 0.002, 7.862], [-1.248, 2.482, 9.72], [1.241, 2.49, 9.724], [0.011, 0.364, 9.719], [-2.744, 3.364, 11.265], [0.006, 3.927, 11.202], [2.758, 3.374, 11.222], [0.015, 1.801, 12.88], [-3.699, 2.162, 13.286], [3.07, 1.959, 13.623], [-1.879, 2.083, 14.806], [0.542, 3.282, 15.07], [0.376, 0.655, 15.255], [-1.245, 3.374, 17.225], [1.084, 2.028, 17.462], [-3.532, 2.011, 17.436], [-1.267, 0.696, 17.364], [-2.784, 3.33, 19.755], [-0.476, 2.058, 19.731], [-0.528, 4.702, 19.719], [1.816, 3.363, 19.806]]}, "structure_relaxed_in_r2scan": {"lattice_angstrom": [[4.615, 2.664, 0.0], [-4.615, 2.664, 0.0], [1.84, -0.19, 36.593]], "species": ["Si", "Pd", "Pd", "Pd", "Pd", "Pd", "Pd", "Si", "Si", "Si", "C", "C", "C", "Si", "Si", "Si", "C", "C", "C", "Si", "Si", "Si", "C", "C", "C", "Si", "Si", "Si", "C", "C", "C", "Si", "Si", "Si", "C", "C", "C", "Si", "Si", "Si", "C", "C", "C", "Si", "Si", "Si", "C", "C", "C", "Si", "Si", "Si", "C", "C", "C", "Si", "Si", "Si", "Pd", "Pd", "Pd", "Pd", "Si", "Pd", "Pd", "Pd", "Pd", "Pd", "Pd", "Pd", "Pd", "Pd", "Pd", "Pd", "Pd"], "cartesian_positions_angstrom": [[-1.543, 0.898, -14.97], [0.444, 2.034, -14.402], [1.086, 4.692, -14.406], [-1.535, 3.938, -14.422], [-1.542, 0.897, -12.49], [-3.066, 3.559, -12.139], [-0.003, 3.559, -12.126], [-0.004, 1.768, -10.421], [3.072, 1.786, -10.416], [1.552, 4.441, -10.422], [3.079, 3.554, -9.763], [0.002, 3.554, -9.744], [1.538, 0.889, -9.73], [3.077, 3.554, -7.869], [-3.077, 3.554, -7.862], [0.0, 3.554, -7.87], [1.538, 2.667, -7.244], [-1.537, 2.665, -7.244], [4.614, 2.664, -7.243], [-1.538, 2.665, -5.351], [-0.001, 0.0, -5.351], [1.538, 2.666, -5.351], [1.538, 0.889, -4.719], [-1.539, 0.889, -4.718], [-0.0, 3.553, -4.718], [1.538, 0.888, -2.831], [-1.538, 0.888, -2.831], [0.0, 3.553, -2.831], [0.0, 1.776, -2.204], [1.538, 4.441, -2.204], [-1.538, 4.441, -2.204], [0.0, 1.776, -0.317], [1.538, 4.441, -0.317], [-1.538, 4.441, -0.317], [-1.538, 2.664, 0.307], [0.0, 0.0, 0.307], [1.538, 2.664, 0.307], [-1.538, 2.664, 2.2], [0.0, 0.0, 2.2], [1.538, 2.664, 2.2], [0.0, 1.776, 2.831], [1.538, 4.441, 2.831], [-1.538, 4.441, 2.831], [-0.001, 1.777, 4.724], [1.537, 4.441, 4.72], [-1.539, 4.441, 4.72], [1.54, 0.888, 5.342], [-1.542, 0.886, 5.342], [-0.002, 3.556, 5.345], [-1.546, 0.886, 7.234], [-0.004, 3.557, 7.238], [-3.077, 3.551, 7.233], [-1.541, 2.66, 7.855], [1.532, 2.662, 7.856], [-0.002, 0.006, 7.856], [-1.26, 2.488, 9.72], [1.241, 2.494, 9.722], [0.001, 0.362, 9.717], [-2.766, 3.369, 11.262], [-0.0, 3.915, 11.208], [2.756, 3.379, 11.217], [-0.0, 1.804, 12.892], [-3.718, 2.174, 13.286], [3.056, 1.958, 13.637], [-1.9, 2.082, 14.835], [0.525, 3.288, 15.077], [0.362, 0.661, 15.256], [-1.219, 3.364, 17.259], [1.108, 2.025, 17.454], [-3.504, 2.008, 17.437], [-1.239, 0.689, 17.384], [-2.762, 3.331, 19.756], [-0.455, 2.045, 19.745], [-0.5, 4.693, 19.729], [1.837, 3.36, 19.824]]}}, {"contact_face": "(111)", "contact_strains_percent": [-1.8, -1.8], "area_angstrom2": 57.4, "formula": "C56Pd50Si65", "electron_barrier_eV": 0.56, "hole_barrier_eV": 2.35, "interface_energy_J_per_m2": -0.16, "rough_electron_barrier_at_the_opposite_face_eV": 1.48, "k_mesh": [4, 4, 1], "largest_force_eV_per_angstrom": 0.079, "relaxation_settled": true, "thickest_mixed_layer_angstrom": 0.7, "contact_atoms": 50, "contact_atoms_over_3.6_angstrom_from_the_semiconductors": 29, "structure_from_the_learned_potential": {"lattice_angstrom": [[6.153, 5.329, 0.0], [-7.692, 2.664, 0.0], [0.078, -0.247, 35.66]], "species": ["Pd", "Pd", "Pd", "Pd", "Pd", "Pd", "Pd", "Pd", "Pd", "Si", "Si", "Pd", "Pd", "Pd", "Pd", "Pd", "Pd", "Pd", "Si", "Si", "Si", "Si", "Si", "Si", "Si", "C", "C", "C", "C", "C", "C", "C", "Si", "Si", "Si", "Si", "Si", "Si", "Si", "C", "C", "C", "C", "C", "C", "C", "Si", "Si", "Si", "Si", "Si", "Si", "Si", "C", "C", "C", "C", "C", "C", "C", "Si", "Si", "Si", "Si", "Si", "Si", "Si", "C", "C", "C", "C", "C", "C", "C", "Si", "Si", "Si", "Si", "Si", "Si", "Si", "C", "C", "C", "C", "C", "C", "C", "Si", "Si", "Si", "Si", "Si", "Si", "Si", "C", "C", "C", "C", "C", "C", "C", "Si", "Si", "Si", "Si", "Si", "Si", "Si", "C", "C", "C", "C", "C", "C", "C", "Si", "Si", "Si", "Si", "Si", "Si", "Si", "C", "C", "C", "C", "C", "C", "C", "Si", "Si", "Si", "Si", "Si", "Si", "Si", "Pd", "Pd", "Pd", "Pd", "Pd", "Pd", "Pd", "Pd", "Pd", "Pd", "Pd", "Pd", "Pd", "Pd", "Pd", "Pd", "Pd", "Pd", "Pd", "Pd", "Pd", "Pd", "Pd", "Pd", "Pd", "Pd", "Pd", "Pd", "Pd", "Pd", "Pd", "Pd", "Pd", "Pd"], "cartesian_positions_angstrom": [[-0.385, 4.645, -15.191], [0.176, 1.936, -15.173], [-4.951, 3.646, -15.165], [-0.949, 7.262, -15.129], [2.211, 3.678, -15.106], [-2.387, 2.822, -15.098], [-2.953, 5.476, -15.102], [1.681, 6.354, -15.071], [4.202, 5.508, -15.017], [0.507, 3.58, -13.335], [-6.401, 3.322, -13.301], [-4.574, 4.835, -12.739], [-1.756, 4.313, -12.741], [-2.637, 6.933, -12.704], [-3.576, 2.225, -12.663], [0.079, 6.421, -12.655], [-0.785, 1.677, -12.63], [2.335, 4.818, -12.581], [-4.603, 4.457, -10.433], [4.623, 4.434, -10.423], [-3.106, 1.798, -10.421], [-1.546, 4.447, -10.424], [-0.038, 1.775, -10.406], [0.005, 7.059, -10.399], [1.594, 4.472, -10.38], [-6.162, 3.543, -9.833], [0.024, 3.567, -9.809], [-1.568, 0.889, -9.766], [-3.079, 3.566, -9.753], [-1.538, 6.211, -9.744], [3.095, 3.552, -9.737], [1.543, 6.226, -9.714], [-6.155, 3.551, -7.904], [0.006, 3.558, -7.892], [-1.547, 0.888, -7.872], [-3.077, 3.559, -7.869], [-1.539, 6.216, -7.861], [3.084, 3.553, -7.857], [1.541, 6.22, -7.844], [1.538, 2.661, -7.262], [-1.534, 2.669, -7.259], [0.0, 0.004, -7.258], [-4.619, 2.673, -7.248], [0.0, 5.326, -7.242], [-3.074, 5.33, -7.234], [3.078, 5.329, -7.232], [-4.617, 2.67, -5.353], [-3.074, 5.329, -5.347], [-1.535, 2.666, -5.359], [0.0, 5.326, -5.35], [0.003, 0.004, -5.358], [1.537, 2.663, -5.36], [3.079, 5.33, -5.344], [-6.154, 3.555, -4.72], [3.075, 3.551, -4.718], [-3.075, 3.552, -4.719], [-1.537, 6.22, -4.718], [-1.535, 0.89, -4.72], [0.001, 3.551, -4.72], [1.538, 6.22, -4.718], [-6.153, 3.553, -2.831], [3.077, 3.553, -2.831], [-3.077, 3.553, -2.831], [-1.538, 6.217, -2.831], [-1.538, 0.888, -2.831], [0.0, 3.553, -2.831], [1.538, 6.217, -2.831], [0.0, 1.776, -2.204], [1.538, 4.441, -2.204], [-4.615, 4.441, -2.204], [4.615, 4.441, -2.204], [-3.077, 1.776, -2.204], [-1.538, 4.441, -2.204], [0.0, 7.105, -2.204], [0.0, 1.776, -0.317], [1.538, 4.441, -0.317], [-4.615, 4.441, -0.317], [4.615, 4.441, -0.317], [-3.077, 1.776, -0.317], [-1.538, 4.441, -0.317], [0.0, 7.105, -0.317], [-4.615, 2.664, 0.307], [-3.077, 5.329, 0.307], [-1.538, 2.664, 0.307], [0.0, 5.329, 0.307], [0.0, 0.0, 0.307], [1.538, 2.664, 0.307], [3.077, 5.329, 0.307], [-4.615, 2.664, 2.2], [-3.077, 5.329, 2.2], [-1.538, 2.664, 2.2], [0.0, 5.329, 2.2], [0.0, 0.0, 2.2], [1.538, 2.664, 2.2], [3.077, 5.329, 2.2], [0.0, 1.776, 2.831], [1.538, 4.441, 2.831], [-4.615, 4.441, 2.831], [4.615, 4.441, 2.831], [-3.077, 1.776, 2.831], [-1.538, 4.441, 2.831], [0.0, 7.105, 2.831], [-0.001, 1.774, 4.715], [1.537, 4.439, 4.713], [-4.618, 4.438, 4.704], [4.614, 4.438, 4.712], [-3.076, 1.771, 4.707], [-1.538, 4.442, 4.704], [0.0, 7.104, 4.714], [-6.154, 3.551, 5.356], [3.072, 3.548, 5.348], [-3.076, 3.55, 5.316], [-1.538, 6.218, 5.351], [-1.538, 0.883, 5.358], [-0.002, 3.555, 5.354], [1.541, 6.213, 5.356], [-3.078, 3.548, 7.177], [3.075, 3.538, 7.224], [-1.544, 6.217, 7.23], [-0.012, 3.556, 7.233], [-6.15, 3.544, 7.237], [-1.535, 0.886, 7.241], [1.546, 6.221, 7.24], [-3.078, 5.314, 7.83], [-1.55, 2.667, 7.843], [-4.602, 2.669, 7.851], [1.526, 2.662, 7.867], [-0.001, 5.339, 7.874], [3.082, 5.31, 7.876], [-7.689, 2.661, 7.882], [-3.091, 5.067, 9.694], [-1.785, 2.784, 9.71], [1.419, 2.675, 9.729], [-4.338, 2.824, 9.722], [3.122, 5.169, 9.736], [0.012, 5.458, 9.737], [-1.494, 7.981, 9.761], [-0.193, 1.827, 11.134], [4.7, 4.247, 11.142], [0.213, 7.263, 11.159], [1.475, 4.458, 11.198], [-3.053, 1.524, 11.25], [-1.42, 4.519, 11.25], [-4.773, 4.594, 11.269], [-2.889, 5.227, 13.506], [1.738, 6.111, 13.533], [-2.294, 2.618, 13.56], [-0.879, 6.974, 13.576], [4.296, 5.304, 13.578], [2.303, 3.43, 13.59], [-4.912, 3.373, 13.621], [-0.231, 4.321, 13.61], [0.268, 1.652, 13.72], [-2.364, 6.714, 15.876], [2.782, 4.937, 15.91], [-4.389, 4.928, 15.9], [0.224, 5.828, 15.894], [0.741, 3.166, 15.942], [-6.443, 3.137, 15.954], [-1.834, 4.059, 15.868], [-1.33, 1.385, 15.942], [-3.869, 2.259, 15.913], [3.812, 3.76, 18.232], [1.254, 4.647, 18.211], [1.773, 1.976, 18.202], [-1.336, 5.539, 18.169], [-0.812, 2.875, 18.194], [-0.311, 0.196, 18.22], [-3.357, 3.754, 18.202], [-2.857, 1.088, 18.262], [-5.42, 1.96, 18.218]]}, "structure_relaxed_in_r2scan": {"lattice_angstrom": [[6.153, 5.329, 0.0], [-7.692, 2.664, 0.0], [0.129, -0.24, 35.636]], "species": ["Pd", "Pd", "Pd", "Pd", "Pd", "Pd", "Pd", "Pd", "Pd", "Si", "Si", "Pd", "Pd", "Pd", "Pd", "Pd", "Pd", "Pd", "Si", "Si", "Si", "Si", "Si", "Si", "Si", "C", "C", "C", "C", "C", "C", "C", "Si", "Si", "Si", "Si", "Si", "Si", "Si", "C", "C", "C", "C", "C", "C", "C", "Si", "Si", "Si", "Si", "Si", "Si", "Si", "C", "C", "C", "C", "C", "C", "C", "Si", "Si", "Si", "Si", "Si", "Si", "Si", "C", "C", "C", "C", "C", "C", "C", "Si", "Si", "Si", "Si", "Si", "Si", "Si", "C", "C", "C", "C", "C", "C", "C", "Si", "Si", "Si", "Si", "Si", "Si", "Si", "C", "C", "C", "C", "C", "C", "C", "Si", "Si", "Si", "Si", "Si", "Si", "Si", "C", "C", "C", "C", "C", "C", "C", "Si", "Si", "Si", "Si", "Si", "Si", "Si", "C", "C", "C", "C", "C", "C", "C", "Si", "Si", "Si", "Si", "Si", "Si", "Si", "Pd", "Pd", "Pd", "Pd", "Pd", "Pd", "Pd", "Pd", "Pd", "Pd", "Pd", "Pd", "Pd", "Pd", "Pd", "Pd", "Pd", "Pd", "Pd", "Pd", "Pd", "Pd", "Pd", "Pd", "Pd", "Pd", "Pd", "Pd", "Pd", "Pd", "Pd", "Pd", "Pd", "Pd"], "cartesian_positions_angstrom": [[-0.358, 4.647, -15.152], [0.192, 1.939, -15.161], [-4.931, 3.632, -15.133], [-0.92, 7.27, -15.112], [2.23, 3.672, -15.097], [-2.364, 2.811, -15.066], [-2.923, 5.468, -15.08], [1.712, 6.343, -15.067], [4.226, 5.499, -14.99], [0.528, 3.55, -13.296], [-6.417, 3.343, -13.264], [-4.605, 4.87, -12.73], [-1.752, 4.296, -12.744], [-2.616, 6.928, -12.716], [-3.628, 2.271, -12.666], [0.084, 6.427, -12.658], [-0.825, 1.674, -12.619], [2.353, 4.838, -12.589], [-4.607, 4.451, -10.435], [4.613, 4.431, -10.436], [-3.104, 1.796, -10.432], [-1.552, 4.441, -10.43], [-0.04, 1.772, -10.409], [0.004, 7.061, -10.405], [1.59, 4.468, -10.391], [-6.165, 3.543, -9.827], [0.022, 3.564, -9.809], [-1.571, 0.883, -9.765], [-3.082, 3.562, -9.745], [-1.542, 6.209, -9.747], [3.092, 3.548, -9.731], [1.542, 6.225, -9.714], [-6.157, 3.551, -7.906], [0.008, 3.558, -7.898], [-1.55, 0.887, -7.876], [-3.079, 3.558, -7.87], [-1.541, 6.214, -7.869], [3.084, 3.552, -7.86], [1.54, 6.221, -7.848], [1.537, 2.66, -7.256], [-1.533, 2.668, -7.254], [-0.001, 0.003, -7.253], [-4.621, 2.672, -7.241], [-0.001, 5.326, -7.238], [-3.074, 5.329, -7.226], [3.075, 5.328, -7.225], [-4.619, 2.669, -5.353], [-3.076, 5.329, -5.346], [-1.535, 2.666, -5.359], [-0.001, 5.326, -5.351], [0.001, 0.002, -5.359], [1.536, 2.662, -5.36], [3.078, 5.329, -5.345], [-6.155, 3.554, -4.714], [3.074, 3.551, -4.713], [-3.076, 3.551, -4.714], [-1.538, 6.22, -4.714], [-1.536, 0.89, -4.715], [0.001, 3.552, -4.715], [1.537, 6.219, -4.714], [-6.153, 3.553, -2.831], [3.077, 3.553, -2.831], [-3.077, 3.553, -2.831], [-1.538, 6.217, -2.831], [-1.538, 0.888, -2.831], [0.0, 3.553, -2.831], [1.538, 6.217, -2.831], [0.0, 1.776, -2.204], [1.538, 4.441, -2.204], [-4.615, 4.441, -2.204], [4.615, 4.441, -2.204], [-3.077, 1.776, -2.204], [-1.538, 4.441, -2.204], [0.0, 7.105, -2.204], [0.0, 1.776, -0.317], [1.538, 4.441, -0.317], [-4.615, 4.441, -0.317], [4.615, 4.441, -0.317], [-3.077, 1.776, -0.317], [-1.538, 4.441, -0.317], [0.0, 7.105, -0.317], [-4.615, 2.664, 0.307], [-3.077, 5.329, 0.307], [-1.538, 2.664, 0.307], [0.0, 5.329, 0.307], [0.0, 0.0, 0.307], [1.538, 2.664, 0.307], [3.077, 5.329, 0.307], [-4.615, 2.664, 2.2], [-3.077, 5.329, 2.2], [-1.538, 2.664, 2.2], [0.0, 5.329, 2.2], [0.0, 0.0, 2.2], [1.538, 2.664, 2.2], [3.077, 5.329, 2.2], [0.0, 1.776, 2.831], [1.538, 4.441, 2.831], [-4.615, 4.441, 2.831], [4.615, 4.441, 2.831], [-3.077, 1.776, 2.831], [-1.538, 4.441, 2.831], [0.0, 7.105, 2.831], [-0.004, 1.78, 4.722], [1.535, 4.444, 4.718], [-4.622, 4.443, 4.71], [4.612, 4.442, 4.72], [-3.078, 1.774, 4.712], [-1.539, 4.446, 4.711], [-0.001, 7.108, 4.721], [-6.158, 3.556, 5.353], [3.069, 3.552, 5.348], [-3.08, 3.555, 5.308], [-1.54, 6.222, 5.351], [-1.542, 0.888, 5.358], [-0.004, 3.56, 5.352], [1.539, 6.218, 5.355], [-3.085, 3.555, 7.173], [3.066, 3.544, 7.233], [-1.551, 6.225, 7.24], [-0.016, 3.562, 7.241], [-6.158, 3.549, 7.244], [-1.539, 0.894, 7.251], [1.537, 6.226, 7.246], [-3.088, 5.316, 7.823], [-1.56, 2.679, 7.833], [-4.607, 2.676, 7.838], [1.518, 2.665, 7.874], [-0.009, 5.346, 7.878], [3.076, 5.316, 7.877], [-7.694, 2.668, 7.888], [-3.094, 5.056, 9.686], [-1.822, 2.829, 9.693], [1.406, 2.655, 9.745], [-4.348, 2.829, 9.706], [3.107, 5.197, 9.744], [0.01, 5.448, 9.752], [-1.5, 8.0, 9.776], [-0.256, 1.862, 11.118], [4.674, 4.25, 11.135], [0.204, 7.264, 11.162], [1.482, 4.447, 11.208], [-3.077, 1.562, 11.25], [-1.442, 4.534, 11.262], [-4.761, 4.571, 11.263], [-2.89, 5.214, 13.517], [1.738, 6.086, 13.539], [-2.302, 2.584, 13.574], [-0.875, 6.939, 13.592], [4.299, 5.277, 13.576], [2.299, 3.405, 13.593], [-4.914, 3.358, 13.614], [-0.24, 4.286, 13.601], [0.267, 1.615, 13.688], [-2.359, 6.698, 15.885], [2.794, 4.916, 15.891], [-4.385, 4.904, 15.901], [0.234, 5.807, 15.883], [0.744, 3.143, 15.925], [-6.436, 3.116, 15.94], [-1.828, 4.046, 15.873], [-1.319, 1.37, 15.925], [-3.857, 2.246, 15.904], [3.864, 3.758, 18.239], [1.311, 4.637, 18.208], [1.823, 1.966, 18.198], [-1.269, 5.538, 18.182], [-0.758, 2.873, 18.2], [-0.256, 0.197, 18.222], [-3.304, 3.751, 18.224], [-2.803, 1.087, 18.254], [-5.367, 1.954, 18.218]]}}, {"contact_face": "(100)", "contact_strains_percent": [-2.6, -3.6], "area_angstrom2": 57.4, "formula": "C56Pd53Si67", "electron_barrier_eV": 0.76, "hole_barrier_eV": 2.15, "interface_energy_J_per_m2": -0.14, "rough_electron_barrier_at_the_opposite_face_eV": 1.47, "k_mesh": [6, 4, 1], "largest_force_eV_per_angstrom": 0.08, "relaxation_settled": true, "thickest_mixed_layer_angstrom": 1.2, "contact_atoms": 53, "contact_atoms_over_3.6_angstrom_from_the_semiconductors": 25, "structure_from_the_learned_potential": {"lattice_angstrom": [[4.615, 2.664, 0.0], [-7.692, 7.993, 0.0], [0.995, 0.857, 36.913]], "species": ["Pd", "Pd", "Pd", "Pd", "Pd", "Pd", "Pd", "Pd", "Si", "Si", "Pd", "Pd", "Pd", "Pd", "Pd", "Pd", "Pd", "Si", "Si", "Si", "Si", "Si", "Si", "Si", "C", "C", "C", "C", "C", "C", "C", "Si", "Si", "Si", "Si", "Si", "Si", "Si", "C", "C", "C", "C", "C", "C", "C", "Si", "Si", "Si", "Si", "Si", "Si", "Si", "C", "C", "C", "C", "C", "C", "C", "Si", "Si", "Si", "Si", "Si", "Si", "Si", "C", "C", "C", "C", "C", "C", "C", "Si", "Si", "Si", "Si", "Si", "Si", "Si", "C", "C", "C", "C", "C", "C", "C", "Si", "Si", "Si", "Si", "Si", "Si", "Si", "C", "C", "C", "C", "C", "C", "C", "Si", "Si", "Si", "Si", "Si", "Si", "Si", "C", "C", "C", "C", "C", "C", "C", "Si", "Si", "Si", "Si", "Si", "Si", "Si", "C", "C", "C", "C", "C", "C", "C", "Si", "Si", "Si", "Si", "Si", "Si", "Si", "Pd", "Pd", "Pd", "Pd", "Pd", "Pd", "Si", "Si", "Pd", "Pd", "Pd", "Pd", "Pd", "Pd", "Pd", "Pd", "Pd", "Pd", "Pd", "Pd", "Pd", "Pd", "Pd", "Pd", "Pd", "Pd", "Pd", "Pd", "Pd", "Pd", "Pd", "Pd", "Pd", "Pd", "Pd", "Pd", "Pd", "Pd", "Pd", "Pd"], "cartesian_positions_angstrom": [[-1.145, 5.35, -15.214], [-2.271, 7.758, -15.222], [2.852, 4.427, -15.098], [-4.587, 6.357, -15.14], [-5.945, 8.784, -15.093], [-3.579, 10.077, -15.025], [-3.374, 3.932, -15.049], [0.477, 3.177, -14.997], [-4.068, 8.075, -13.666], [-0.102, 5.849, -13.24], [-6.291, 7.191, -12.789], [-0.194, 1.528, -12.763], [-1.571, 4.049, -12.735], [1.548, 4.355, -12.713], [2.61, 1.923, -12.669], [-2.204, 7.104, -12.583], [-4.177, 5.297, -12.556], [-0.008, 1.761, -10.446], [-6.161, 7.121, -10.444], [-1.535, 4.412, -10.42], [1.541, 4.438, -10.393], [3.051, 1.793, -10.392], [0.019, 7.139, -10.383], [-3.047, 7.102, -10.391], [-3.086, 8.89, -9.793], [0.002, 3.538, -9.774], [-1.51, 6.202, -9.771], [1.526, 0.886, -9.762], [-3.081, 3.555, -9.755], [-4.615, 6.25, -9.761], [3.076, 3.558, -9.742], [-3.079, 8.886, -7.884], [0.002, 3.547, -7.877], [1.534, 0.889, -7.873], [3.078, 3.556, -7.86], [-3.076, 3.553, -7.865], [-1.528, 6.211, -7.87], [-4.616, 6.23, -7.867], [-1.539, 7.994, -7.26], [-3.076, 5.334, -7.252], [-4.614, 8.002, -7.249], [1.538, 2.663, -7.246], [-3.077, 10.656, -7.246], [0.005, 5.324, -7.246], [-1.537, 2.667, -7.244], [-4.614, 7.997, -5.352], [-3.074, 5.331, -5.354], [-1.538, 7.995, -5.357], [-1.537, 2.666, -5.35], [0.002, 5.327, -5.351], [0.001, -0.001, -5.351], [1.539, 2.665, -5.352], [1.538, 0.889, -4.719], [-4.614, 6.218, -4.723], [-3.075, 8.881, -4.719], [-3.077, 3.555, -4.72], [-1.536, 6.219, -4.722], [3.078, 3.553, -4.719], [0.001, 3.552, -4.717], [1.538, 0.888, -2.831], [-4.615, 6.217, -2.831], [-3.077, 8.882, -2.831], [-3.077, 3.553, -2.831], [-1.538, 6.217, -2.831], [3.077, 3.553, -2.831], [0.0, 3.553, -2.831], [0.0, 1.776, -2.204], [-6.153, 7.105, -2.204], [-4.615, 9.77, -2.204], [0.0, 7.105, -2.204], [-3.077, 7.105, -2.204], [1.538, 4.441, -2.204], [-1.538, 4.441, -2.204], [0.0, 1.776, -0.317], [-6.153, 7.105, -0.317], [-4.615, 9.77, -0.317], [0.0, 7.105, -0.317], [-3.077, 7.105, -0.317], [1.538, 4.441, -0.317], [-1.538, 4.441, -0.317], [-4.615, 7.993, 0.307], [-3.077, 5.329, 0.307], [-1.538, 7.993, 0.307], [-1.538, 2.664, 0.307], [0.0, 5.329, 0.307], [0.0, 0.0, 0.307], [1.538, 2.664, 0.307], [-4.615, 7.993, 2.2], [-3.077, 5.329, 2.2], [-1.538, 7.993, 2.2], [-1.538, 2.664, 2.2], [0.0, 5.329, 2.2], [0.0, 0.0, 2.2], [1.538, 2.664, 2.2], [0.0, 1.776, 2.831], [-6.153, 7.105, 2.831], [-4.615, 9.77, 2.831], [0.0, 7.105, 2.831], [-3.077, 7.105, 2.831], [1.538, 4.441, 2.831], [-1.538, 4.441, 2.831], [-0.006, 1.776, 4.716], [-6.156, 7.098, 4.716], [-4.618, 9.767, 4.71], [0.006, 7.104, 4.711], [-3.079, 7.106, 4.712], [1.54, 4.436, 4.712], [-1.534, 4.443, 4.711], [1.536, 0.884, 5.335], [-4.609, 6.21, 5.357], [-3.085, 8.876, 5.356], [-3.067, 3.549, 5.346], [-1.536, 6.223, 5.347], [3.07, 3.546, 5.356], [-0.001, 3.559, 5.36], [1.521, 0.876, 7.204], [-1.531, 6.241, 7.222], [-3.048, 3.542, 7.22], [-4.612, 6.214, 7.241], [-3.102, 8.88, 7.242], [3.069, 3.531, 7.242], [0.003, 3.558, 7.246], [4.604, 2.655, 7.849], [-3.042, 5.318, 7.858], [-1.551, 8.011, 7.867], [1.525, 2.649, 7.868], [0.012, 5.366, 7.865], [-1.523, 2.643, 7.871], [-4.637, 7.982, 7.87], [-2.868, 5.173, 9.71], [0.02, 5.638, 9.717], [-1.592, 8.289, 9.733], [0.188, 0.103, 9.73], [-1.273, 2.464, 9.736], [1.235, 2.406, 9.743], [-4.996, 7.846, 9.748], [-1.615, 6.446, 11.185], [2.895, 3.279, 11.189], [-3.402, 8.836, 11.192], [-0.134, 3.943, 11.239], [-2.849, 3.368, 11.21], [-4.394, 5.878, 11.256], [-5.393, 7.729, 12.386], [0.929, 2.135, 12.384], [0.323, 0.199, 13.454], [0.048, 6.27, 13.476], [-2.248, 4.918, 13.497], [-1.007, 2.596, 13.518], [-1.364, 8.495, 13.532], [-3.571, 7.169, 13.633], [1.36, 4.003, 13.625], [2.752, 1.592, 13.658], [3.214, 3.446, 15.652], [-2.758, 3.112, 15.637], [-4.106, 5.384, 15.622], [-5.46, 7.729, 15.633], [0.889, 2.095, 15.631], [-0.454, 4.429, 15.618], [-1.781, 6.715, 15.64], [-3.127, 9.067, 15.658], [-0.909, 2.595, 17.692], [-2.291, 4.89, 17.687], [-3.635, 7.239, 17.665], [2.74, 1.608, 17.68], [1.399, 3.928, 17.686], [0.017, 6.22, 17.691], [-1.317, 8.57, 17.675], [0.434, 0.274, 17.679], [-0.456, 4.385, 19.739], [-1.85, 6.718, 19.69], [-3.134, 9.111, 19.711], [3.263, 3.458, 19.781], [-2.758, 3.055, 19.753], [-4.124, 5.38, 19.699], [-5.431, 7.776, 19.714], [0.962, 2.123, 19.755]]}, "structure_relaxed_in_r2scan": {"lattice_angstrom": [[4.615, 2.664, 0.0], [-7.692, 7.993, 0.0], [1.02, 0.871, 36.958]], "species": ["Pd", "Pd", "Pd", "Pd", "Pd", "Pd", "Pd", "Pd", "Si", "Si", "Pd", "Pd", "Pd", "Pd", "Pd", "Pd", "Pd", "Si", "Si", "Si", "Si", "Si", "Si", "Si", "C", "C", "C", "C", "C", "C", "C", "Si", "Si", "Si", "Si", "Si", "Si", "Si", "C", "C", "C", "C", "C", "C", "C", "Si", "Si", "Si", "Si", "Si", "Si", "Si", "C", "C", "C", "C", "C", "C", "C", "Si", "Si", "Si", "Si", "Si", "Si", "Si", "C", "C", "C", "C", "C", "C", "C", "Si", "Si", "Si", "Si", "Si", "Si", "Si", "C", "C", "C", "C", "C", "C", "C", "Si", "Si", "Si", "Si", "Si", "Si", "Si", "C", "C", "C", "C", "C", "C", "C", "Si", "Si", "Si", "Si", "Si", "Si", "Si", "C", "C", "C", "C", "C", "C", "C", "Si", "Si", "Si", "Si", "Si", "Si", "Si", "C", "C", "C", "C", "C", "C", "C", "Si", "Si", "Si", "Si", "Si", "Si", "Si", "Pd", "Pd", "Pd", "Pd", "Pd", "Pd", "Si", "Si", "Pd", "Pd", "Pd", "Pd", "Pd", "Pd", "Pd", "Pd", "Pd", "Pd", "Pd", "Pd", "Pd", "Pd", "Pd", "Pd", "Pd", "Pd", "Pd", "Pd", "Pd", "Pd", "Pd", "Pd", "Pd", "Pd", "Pd", "Pd", "Pd", "Pd", "Pd", "Pd"], "cartesian_positions_angstrom": [[-1.104, 5.336, -15.204], [-2.34, 7.714, -15.235], [2.825, 4.432, -15.075], [-4.667, 6.344, -15.136], [-5.942, 8.769, -15.09], [-3.585, 10.072, -14.987], [-3.363, 3.96, -15.026], [0.481, 3.138, -14.964], [-4.07, 8.016, -13.607], [-0.102, 5.871, -13.215], [-6.265, 7.193, -12.785], [-0.214, 1.469, -12.763], [-1.518, 4.018, -12.736], [1.542, 4.351, -12.716], [2.568, 1.902, -12.673], [-2.142, 7.15, -12.565], [-4.101, 5.315, -12.535], [-0.009, 1.763, -10.451], [-6.157, 7.115, -10.443], [-1.541, 4.424, -10.429], [1.538, 4.445, -10.401], [3.049, 1.798, -10.403], [0.011, 7.145, -10.387], [-3.043, 7.099, -10.402], [-3.089, 8.893, -9.794], [-0.0, 3.538, -9.774], [-1.506, 6.202, -9.756], [1.525, 0.886, -9.76], [-3.084, 3.559, -9.755], [-4.613, 6.256, -9.751], [3.074, 3.563, -9.741], [-3.082, 8.89, -7.89], [0.0, 3.546, -7.882], [1.533, 0.89, -7.875], [3.077, 3.558, -7.865], [-3.077, 3.556, -7.871], [-1.524, 6.212, -7.871], [-4.613, 6.236, -7.867], [-1.539, 7.998, -7.255], [-3.076, 5.336, -7.245], [-4.615, 8.006, -7.239], [1.538, 2.665, -7.242], [-3.077, 10.659, -7.24], [0.007, 5.323, -7.238], [-1.538, 2.669, -7.238], [-4.614, 7.999, -5.352], [-3.076, 5.332, -5.354], [-1.539, 7.996, -5.358], [-1.538, 2.668, -5.351], [0.003, 5.328, -5.352], [0.0, 0.0, -5.352], [1.537, 2.665, -5.353], [1.538, 0.889, -4.714], [-4.615, 6.22, -4.718], [-3.076, 8.883, -4.714], [-3.076, 3.556, -4.714], [-1.536, 6.219, -4.718], [3.076, 3.554, -4.716], [0.0, 3.553, -4.713], [1.538, 0.888, -2.831], [-4.615, 6.217, -2.831], [-3.077, 8.882, -2.831], [-3.077, 3.553, -2.831], [-1.538, 6.217, -2.831], [3.077, 3.553, -2.831], [0.0, 3.553, -2.831], [0.0, 1.776, -2.204], [-6.153, 7.105, -2.204], [-4.615, 9.77, -2.204], [0.0, 7.105, -2.204], [-3.077, 7.105, -2.204], [1.538, 4.441, -2.204], [-1.538, 4.441, -2.204], [0.0, 1.776, -0.317], [-6.153, 7.105, -0.317], [-4.615, 9.77, -0.317], [0.0, 7.105, -0.317], [-3.077, 7.105, -0.317], [1.538, 4.441, -0.317], [-1.538, 4.441, -0.317], [-4.615, 7.993, 0.307], [-3.077, 5.329, 0.307], [-1.538, 7.993, 0.307], [-1.538, 2.664, 0.307], [0.0, 5.329, 0.307], [0.0, 0.0, 0.307], [1.538, 2.664, 0.307], [-4.615, 7.993, 2.2], [-3.077, 5.329, 2.2], [-1.538, 7.993, 2.2], [-1.538, 2.664, 2.2], [0.0, 5.329, 2.2], [0.0, 0.0, 2.2], [1.538, 2.664, 2.2], [0.0, 1.776, 2.831], [-6.153, 7.105, 2.831], [-4.615, 9.77, 2.831], [0.0, 7.105, 2.831], [-3.077, 7.105, 2.831], [1.538, 4.441, 2.831], [-1.538, 4.441, 2.831], [-0.009, 1.775, 4.718], [-6.159, 7.099, 4.718], [-4.619, 9.767, 4.712], [0.004, 7.105, 4.714], [-3.081, 7.107, 4.715], [1.538, 4.437, 4.714], [-1.537, 4.445, 4.714], [1.533, 0.885, 5.331], [-4.613, 6.212, 5.35], [-3.087, 8.877, 5.348], [-3.069, 3.55, 5.34], [-1.538, 6.225, 5.34], [3.068, 3.545, 5.347], [-0.003, 3.557, 5.348], [1.517, 0.876, 7.206], [-1.538, 6.242, 7.22], [-3.055, 3.541, 7.22], [-4.62, 6.214, 7.239], [-3.104, 8.885, 7.241], [3.066, 3.528, 7.24], [-0.004, 3.551, 7.236], [4.601, 2.656, 7.843], [-3.049, 5.317, 7.847], [-1.558, 8.013, 7.859], [1.516, 2.651, 7.862], [0.004, 5.359, 7.845], [-1.53, 2.639, 7.856], [-4.638, 7.981, 7.865], [-2.851, 5.196, 9.697], [-0.023, 5.58, 9.695], [-1.61, 8.291, 9.727], [0.195, 0.11, 9.734], [-1.318, 2.457, 9.724], [1.218, 2.44, 9.741], [-4.975, 7.834, 9.744], [-1.602, 6.45, 11.193], [2.892, 3.288, 11.161], [-3.408, 8.848, 11.166], [-0.195, 3.905, 11.226], [-2.927, 3.389, 11.183], [-4.4, 5.882, 11.221], [-5.352, 7.739, 12.39], [0.957, 2.158, 12.383], [0.335, 0.202, 13.395], [0.048, 6.264, 13.494], [-2.241, 4.906, 13.49], [-0.98, 2.613, 13.545], [-1.327, 8.495, 13.533], [-3.536, 7.159, 13.633], [1.375, 4.026, 13.618], [2.748, 1.589, 13.698], [3.239, 3.443, 15.654], [-2.734, 3.104, 15.655], [-4.09, 5.377, 15.638], [-5.445, 7.722, 15.648], [0.902, 2.102, 15.655], [-0.442, 4.442, 15.634], [-1.776, 6.727, 15.659], [-3.11, 9.077, 15.656], [-0.895, 2.598, 17.723], [-2.272, 4.898, 17.725], [-3.63, 7.237, 17.689], [2.749, 1.61, 17.706], [1.416, 3.93, 17.713], [0.039, 6.221, 17.729], [-1.313, 8.564, 17.711], [0.445, 0.276, 17.706], [-0.425, 4.391, 19.783], [-1.837, 6.714, 19.748], [-3.146, 9.108, 19.745], [3.276, 3.463, 19.829], [-2.73, 3.066, 19.805], [-4.114, 5.392, 19.748], [-5.443, 7.77, 19.751], [0.975, 2.118, 19.808]]}}, {"contact_face": "(110)", "contact_strains_percent": [-1.6, -3.6], "area_angstrom2": 41.0, "formula": "C40Pd37Si47", "electron_barrier_eV": 1.52, "hole_barrier_eV": 1.39, "interface_energy_J_per_m2": -0.22, "rough_electron_barrier_at_the_opposite_face_eV": 1.25, "k_mesh": [6, 4, 1], "largest_force_eV_per_angstrom": 0.061, "relaxation_settled": true, "thickest_mixed_layer_angstrom": 3.8, "contact_atoms": 37, "contact_atoms_over_3.6_angstrom_from_the_semiconductors": 15, "structure_from_the_learned_potential": {"lattice_angstrom": [[4.615, 2.664, 0.0], [-6.153, 5.329, 0.0], [-3.015, 2.486, 36.459]], "species": ["Pd", "Pd", "Pd", "Pd", "Pd", "Pd", "Pd", "Pd", "Pd", "Si", "Si", "Pd", "Pd", "Pd", "Si", "Si", "Si", "Si", "Si", "C", "C", "C", "C", "C", "Si", "Si", "Si", "Si", "Si", "C", "C", "C", "C", "C", "Si", "Si", "Si", "Si", "Si", "C", "C", "C", "C", "C", "Si", "Si", "Si", "Si", "Si", "C", "C", "C", "C", "C", "Si", "Si", "Si", "Si", "Si", "C", "C", "C", "C", "C", "Si", "Si", "Si", "Si", "Si", "C", "C", "C", "C", "C", "Si", "Si", "Si", "Si", "Si", "C", "C", "C", "C", "C", "Si", "Si", "Si", "Si", "Si", "C", "C", "C", "C", "C", "Si", "Si", "Si", "Si", "Pd", "Pd", "Pd", "Pd", "Pd", "Pd", "Pd", "Pd", "Pd", "Si", "Pd", "Pd", "Pd", "Pd", "Pd", "Pd", "Pd", "Pd", "Pd", "Pd", "Pd", "Pd", "Pd", "Pd", "Pd", "Pd"], "cartesian_positions_angstrom": [[-3.491, 6.877, -16.135], [-5.761, 5.565, -16.146], [-1.548, 3.554, -16.056], [0.76, 4.88, -16.059], [-1.387, 5.931, -14.829], [2.901, 3.837, -14.824], [-3.682, 4.591, -14.518], [0.596, 2.516, -14.518], [3.371, 1.949, -12.811], [-0.348, 6.287, -12.797], [-0.882, 1.89, -12.793], [1.288, 4.533, -12.742], [-1.587, 4.182, -12.744], [-5.041, 5.973, -12.45], [-3.07, 7.111, -10.453], [1.526, 4.458, -10.411], [-1.53, 4.424, -10.413], [-4.629, 4.456, -10.39], [0.006, 1.759, -10.389], [3.066, 3.555, -9.774], [-1.544, 6.21, -9.774], [0.006, 3.541, -9.771], [-3.085, 3.567, -9.772], [-4.598, 6.229, -9.74], [3.075, 3.552, -7.877], [-1.541, 6.218, -7.877], [-3.078, 3.559, -7.873], [0.003, 3.551, -7.873], [-4.609, 6.222, -7.854], [-1.539, 2.665, -7.256], [-0.0, 5.329, -7.256], [-1.538, 7.994, -7.252], [1.54, 2.669, -7.244], [-3.074, 5.33, -7.244], [-3.073, 5.329, -5.349], [-1.538, 2.666, -5.354], [0.0, 5.329, -5.354], [0.0, 0.001, -5.352], [1.54, 2.667, -5.349], [1.54, 0.888, -4.722], [-3.077, 3.552, -4.722], [-1.536, 6.218, -4.721], [3.078, 3.555, -4.721], [-0.0, 3.553, -4.722], [1.538, 0.888, -2.831], [-3.077, 3.553, -2.831], [-1.538, 6.217, -2.831], [3.077, 3.553, -2.831], [0.0, 3.553, -2.831], [0.0, 1.776, -2.204], [-4.615, 4.441, -2.204], [-3.077, 7.105, -2.204], [1.538, 4.441, -2.204], [-1.538, 4.441, -2.204], [0.0, 1.776, -0.317], [-4.615, 4.441, -0.317], [-3.077, 7.105, -0.317], [1.538, 4.441, -0.317], [-1.538, 4.441, -0.317], [-3.077, 5.329, 0.307], [-1.538, 2.664, 0.307], [0.0, 5.329, 0.307], [0.0, 0.0, 0.307], [1.538, 2.664, 0.307], [-3.077, 5.329, 2.2], [-1.538, 2.664, 2.2], [0.0, 5.329, 2.2], [0.0, 0.0, 2.2], [1.538, 2.664, 2.2], [0.0, 1.776, 2.831], [-4.615, 4.441, 2.831], [-3.077, 7.105, 2.831], [1.538, 4.441, 2.831], [-1.538, 4.441, 2.831], [0.001, 1.773, 4.713], [-4.616, 4.436, 4.722], [-3.075, 7.106, 4.72], [1.541, 4.436, 4.719], [-1.544, 4.442, 4.72], [1.544, 0.88, 5.336], [-3.078, 3.549, 5.367], [-1.541, 6.217, 5.374], [3.083, 3.552, 5.35], [-0.008, 3.554, 5.32], [0.018, 3.524, 7.196], [1.547, 0.918, 7.22], [-3.078, 3.536, 7.261], [3.06, 3.542, 7.254], [-1.536, 6.223, 7.276], [1.534, 2.665, 7.796], [-0.01, 5.299, 7.855], [-1.532, 2.662, 7.859], [0.022, 0.024, 7.865], [-3.088, 5.32, 7.893], [0.197, 0.328, 9.713], [0.035, 4.996, 9.714], [-1.297, 2.616, 9.738], [-3.088, 5.316, 9.774], [1.153, 2.771, 9.915], [-1.492, 6.372, 10.999], [-3.1, 3.339, 11.095], [-1.175, 1.013, 11.462], [-4.419, 5.951, 11.552], [-0.53, 3.848, 11.804], [1.576, 2.93, 13.132], [-2.467, 5.056, 13.269], [-0.128, 6.348, 13.297], [-0.456, 1.768, 13.707], [-2.313, 7.497, 14.436], [-2.569, 2.605, 14.477], [-4.574, 6.044, 14.611], [-0.34, 4.037, 14.66], [1.791, 3.036, 16.057], [-0.147, 6.403, 16.039], [-0.518, 1.708, 16.119], [-2.442, 5.048, 16.041], [-2.64, 2.723, 17.463], [-4.549, 6.04, 17.498], [-0.333, 4.058, 17.498], [-2.251, 7.371, 17.473], [-2.45, 5.059, 18.941], [1.798, 3.036, 18.88], [-0.144, 6.395, 18.888], [-0.51, 1.696, 18.966]]}, "structure_relaxed_in_r2scan": {"lattice_angstrom": [[4.615, 2.664, 0.0], [-6.153, 5.329, 0.0], [-3.034, 2.469, 36.466]], "species": ["Pd", "Pd", "Pd", "Pd", "Pd", "Pd", "Pd", "Pd", "Pd", "Si", "Si", "Pd", "Pd", "Pd", "Si", "Si", "Si", "Si", "Si", "C", "C", "C", "C", "C", "Si", "Si", "Si", "Si", "Si", "C", "C", "C", "C", "C", "Si", "Si", "Si", "Si", "Si", "C", "C", "C", "C", "C", "Si", "Si", "Si", "Si", "Si", "C", "C", "C", "C", "C", "Si", "Si", "Si", "Si", "Si", "C", "C", "C", "C", "C", "Si", "Si", "Si", "Si", "Si", "C", "C", "C", "C", "C", "Si", "Si", "Si", "Si", "Si", "C", "C", "C", "C", "C", "Si", "Si", "Si", "Si", "Si", "C", "C", "C", "C", "C", "Si", "Si", "Si", "Si", "Pd", "Pd", "Pd", "Pd", "Pd", "Pd", "Pd", "Pd", "Pd", "Si", "Pd", "Pd", "Pd", "Pd", "Pd", "Pd", "Pd", "Pd", "Pd", "Pd", "Pd", "Pd", "Pd", "Pd", "Pd", "Pd"], "cartesian_positions_angstrom": [[-3.473, 6.883, -16.108], [-5.752, 5.571, -16.16], [-1.534, 3.566, -16.05], [0.775, 4.887, -16.048], [-1.348, 5.937, -14.836], [2.915, 3.864, -14.824], [-3.682, 4.631, -14.491], [0.62, 2.502, -14.495], [3.386, 1.957, -12.83], [-0.342, 6.29, -12.773], [-0.888, 1.896, -12.772], [1.28, 4.529, -12.744], [-1.594, 4.184, -12.749], [-5.031, 5.989, -12.458], [-3.069, 7.11, -10.468], [1.522, 4.45, -10.415], [-1.538, 4.422, -10.417], [-4.633, 4.434, -10.383], [-0.013, 1.762, -10.38], [3.059, 3.548, -9.769], [-1.551, 6.203, -9.77], [0.003, 3.539, -9.764], [-3.085, 3.561, -9.763], [-4.602, 6.222, -9.757], [3.07, 3.549, -7.878], [-1.544, 6.212, -7.879], [-3.08, 3.556, -7.872], [0.002, 3.546, -7.872], [-4.61, 6.219, -7.86], [-1.542, 2.662, -7.251], [-0.003, 5.326, -7.251], [-1.539, 7.992, -7.254], [1.537, 2.663, -7.24], [-3.078, 5.328, -7.24], [-3.077, 5.328, -5.349], [-1.54, 2.663, -5.354], [-0.002, 5.328, -5.354], [-0.002, -0.001, -5.355], [1.538, 2.664, -5.348], [1.536, 0.887, -4.72], [-3.078, 3.551, -4.721], [-1.539, 6.217, -4.721], [3.076, 3.552, -4.721], [-0.001, 3.552, -4.721], [1.538, 0.888, -2.831], [-3.077, 3.553, -2.831], [-1.538, 6.217, -2.831], [3.077, 3.553, -2.831], [0.0, 3.553, -2.831], [0.0, 1.776, -2.204], [-4.615, 4.441, -2.204], [-3.077, 7.105, -2.204], [1.538, 4.441, -2.204], [-1.538, 4.441, -2.204], [0.0, 1.776, -0.317], [-4.615, 4.441, -0.317], [-3.077, 7.105, -0.317], [1.538, 4.441, -0.317], [-1.538, 4.441, -0.317], [-3.077, 5.329, 0.307], [-1.538, 2.664, 0.307], [0.0, 5.329, 0.307], [0.0, 0.0, 0.307], [1.538, 2.664, 0.307], [-3.077, 5.329, 2.2], [-1.538, 2.664, 2.2], [0.0, 5.329, 2.2], [0.0, 0.0, 2.2], [1.538, 2.664, 2.2], [0.0, 1.776, 2.831], [-4.615, 4.441, 2.831], [-3.077, 7.105, 2.831], [1.538, 4.441, 2.831], [-1.538, 4.441, 2.831], [0.006, 1.776, 4.716], [-4.613, 4.44, 4.726], [-3.072, 7.11, 4.723], [1.543, 4.44, 4.72], [-1.54, 4.446, 4.723], [1.55, 0.885, 5.338], [-3.075, 3.553, 5.358], [-1.54, 6.223, 5.37], [3.085, 3.557, 5.347], [-0.004, 3.556, 5.318], [0.023, 3.534, 7.197], [1.552, 0.923, 7.229], [-3.072, 3.542, 7.25], [3.066, 3.555, 7.251], [-1.534, 6.231, 7.273], [1.539, 2.676, 7.8], [-0.006, 5.309, 7.845], [-1.523, 2.673, 7.848], [0.026, 0.035, 7.862], [-3.082, 5.321, 7.891], [0.168, 0.347, 9.702], [0.027, 5.029, 9.689], [-1.299, 2.635, 9.721], [-3.053, 5.275, 9.76], [1.155, 2.779, 9.926], [-1.518, 6.415, 11.002], [-3.091, 3.303, 11.103], [-1.131, 1.09, 11.492], [-4.395, 5.899, 11.512], [-0.526, 3.943, 11.772], [1.55, 2.88, 13.066], [-2.474, 5.039, 13.275], [-0.143, 6.344, 13.304], [-0.468, 1.754, 13.735], [-2.338, 7.478, 14.434], [-2.591, 2.578, 14.463], [-4.595, 6.026, 14.608], [-0.355, 4.004, 14.64], [1.77, 3.023, 16.038], [-0.157, 6.373, 16.038], [-0.535, 1.685, 16.132], [-2.458, 5.036, 16.033], [-2.652, 2.707, 17.466], [-4.556, 6.023, 17.504], [-0.348, 4.046, 17.508], [-2.258, 7.352, 17.483], [-2.454, 5.049, 18.957], [1.786, 3.023, 18.88], [-0.15, 6.383, 18.894], [-0.518, 1.685, 18.975]]}}], "notes_on_the_results": {"notes": ["in 2 of its 4 cells the two crystals have mixed, so the interface isn't abrupt: the barrier there is that of the mixed layer found, and not of the contact's own crystal and face, and the interface energy includes the heat of that reaction, as far as this thin cell and short search let it go", "the search could add or remove atoms at the chemical potentials given, as if from a reservoir, and the interface energy includes what that gained; had the two crystals been their only source, with pure elements left over, the same cells would give 0.21 J/m², or less if those elements reacted in turn"]}, "run_times": ["structure search with the learned potential PET-MAD, 6 runs (75 to 176 atoms): 391 to 1,114 s each on 16 vCPUs (AMD EPYC).", "r²SCAN relaxation in our DFT code, 4 runs (75 to 176 atoms): 78 to 210 s each on 16 vCPUs (AMD EPYC, Intel Xeon).", "r²SCAN single point in our DFT code (75 atoms): 168 s on 16 vCPUs (AMD EPYC).", "r²SCAN single point in our DFT code, 3 runs (124 to 176 atoms): 125 to 436 s each on 16 vCPUs (AMD EPYC, Intel Xeon)."]}